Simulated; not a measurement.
{"series": "ZrO2 with 2n La on cation sites, n Ge on cation sites and n anion vacancies, in a cell of 32 formula units, stress-free", "what_changes": "the number n", "about": "These values are gathered from the members' own records, and the series may have further members that aren't given here. A pair of members is compared in the methods that have both. The methods disagree on it if two put it in opposite orders, each by more than any stated margin, and it's otherwise too close to tell if one is within that margin. Signs are counted likewise. A percentage is null where the mean size is within the margin. Agreement between methods doesn't show that they're right.", "quantities": [{"quantity": "the monoclinic (P2₁/c) phase's energy over the polar phase's, in meV per formula unit", "methods_and_checks": ["DFT, from structures that the learned potential PET-MAD proposed. Each semilocal functional has its own relaxations, and any other method is a single point on those of r²SCAN+rVV10. The nearest checks against measurements follow, for r²SCAN+rVV10. The tetragonal phase's energy over the monoclinic's at 0 K, against the heats of that change in hot HfO2 and ZrO2: 28% too high on 2 values (mark 30%); the change is 98% off. This missed our marks. Whether the dopants with which one lab found a high remanent polarisation (Y, La, Sr, Ba, Nd, Sm and Er) favour polar over monoclinic HfO2, at 6.25%, more than those with a low one (Al, Ga, In, Mg, Co and Ni): 42 of 42 pairs go the right way. This met our marks. The order within either group wasn't tested. Which way HfO2's phases move with more Y, Sr, Ba, Mg or Ce, against experiment: 5 of 6 go the right way. This met our marks. The wrong one is Mg's."], "members": [{"member": "n = 0 (Zr32O64)", "r²SCAN+rVV10": -34.2, "r²SCAN": -50.4, "PBEsol": -52.7, "LDA": -39.5, "HSE06": -62.7, "RPA@r²SCAN": -39.3}, {"member": "n = 1 (Zr29La2GeO63)", "r²SCAN+rVV10": -13.7, "r²SCAN": -29.9, "PBEsol": -31.4, "LDA": -15.7, "HSE06": -42.5}, {"member": "n = 2 (Zr26La4Ge2O62)", "note": "The polar phase isn't kept in LDA. Its own record lists a doubt. The cell that is listed as the polar phase is strongly distorted, and lies 27% of the way to the tetragonal phase. Of two searches for the stress-free polar phase, before any neutral vacancy was added, the less distorted cell was kept, which lay 27% of the way to another phase or variant. The other, at 43%, was 5 meV per formula unit lower in r²SCAN+rVV10. In r²SCAN, the monoclinic phase distorted past our own limits for counting it as that phase.", "PBEsol": -9.5, "HSE06": -8.3}]}, {"quantity": "the tetragonal (P4₂/nmc) phase's energy over the polar phase's, in meV per formula unit", "methods_and_checks": ["DFT, from structures that the learned potential PET-MAD proposed. Each semilocal functional has its own relaxations, and any other method is a single point on those of r²SCAN+rVV10. The nearest checks against measurements follow, for r²SCAN+rVV10. The tetragonal phase's energy over the monoclinic's at 0 K, against the heats of that change in hot HfO2 and ZrO2: 28% too high on 2 values (mark 30%); the change is 98% off. This missed our marks. Whether the dopants with which one lab found a high remanent polarisation (Y, La, Sr, Ba, Nd, Sm and Er) favour polar over monoclinic HfO2, at 6.25%, more than those with a low one (Al, Ga, In, Mg, Co and Ni): 42 of 42 pairs go the right way. This met our marks. The order within either group wasn't tested. Which way HfO2's phases move with more Y, Sr, Ba, Mg or Ce, against experiment: 5 of 6 go the right way. This met our marks. The wrong one is Mg's."], "members": [{"member": "n = 0 (Zr32O64)", "r²SCAN+rVV10": 26.8, "r²SCAN": 30.4, "PBEsol": 26.0, "LDA": 10.1, "HSE06": 31.7, "RPA@r²SCAN": 24.3}, {"member": "n = 1 (Zr29La2GeO63)", "r²SCAN+rVV10": -36.1, "r²SCAN": -30.7, "PBEsol": -34.0, "LDA": -48.5, "HSE06": -29.1}, {"member": "n = 2 (Zr26La4Ge2O62)", "note": "The polar phase isn't kept in LDA. Its own record lists a doubt. The cell that is listed as the polar phase is strongly distorted, and lies 27% of the way to the tetragonal phase. Of two searches for the stress-free polar phase, before any neutral vacancy was added, the less distorted cell was kept, which lay 27% of the way to another phase or variant. The other, at 43%, was 5 meV per formula unit lower in r²SCAN+rVV10. The cell that is listed as tetragonal is so only on average. It has distorted with the cell's own period, and only 51% of the Hf and Zr that could have eight bonds keep them. An undistorted tetragonal phase would lie higher.", "r²SCAN": -52.6, "PBEsol": -57.2, "HSE06": -52.2}]}, {"quantity": "the polar phase's gap, in eV", "methods_and_checks": ["DFT, from structures that the learned potential PET-MAD proposed. Each semilocal functional has its own relaxations, and any other method is a single point on those of r²SCAN+rVV10. The gap counts a defect's level. The nearest checks against measurements follow. The HSE06 gap, against a film of Hf0.5Zr0.5O2: 6% too high on 1 value (mark 10%). This met our marks."], "members": [{"member": "n = 0 (Zr32O64)", "r²SCAN+rVV10": 4.4, "r²SCAN": 4.4, "PBEsol": 3.87, "LDA": 3.9, "HSE06": 5.52, "G₀W₀@r²SCAN": 5.76}, {"member": "n = 1 (Zr29La2GeO63)", "r²SCAN+rVV10": 4.19, "r²SCAN": 4.21, "PBEsol": 3.69, "LDA": 3.68, "HSE06": 5.31}, {"member": "n = 2 (Zr26La4Ge2O62)", "note": "The polar phase isn't kept in LDA. Its own record lists a doubt. The cell that is listed as the polar phase is strongly distorted, and lies 27% of the way to the tetragonal phase. Of two searches for the stress-free polar phase, before any neutral vacancy was added, the less distorted cell was kept, which lay 27% of the way to another phase or variant. The other, at 43%, was 5 meV per formula unit lower in r²SCAN+rVV10.", "r²SCAN+rVV10": 3.87, "r²SCAN": 3.91, "PBEsol": 3.22, "HSE06": 4.98}], "agreement": {"margin": 0.03, "all methods": {"on_each_member's_sign": {"agree": 3, "disagree": 0}, "on_each_pair's_order": {"agree": 3, "disagree": 0}}, "r²SCAN against r²SCAN+rVV10": {"on_each_member's_sign": {"agree": 3, "disagree": 0}, "on_each_pair's_order": {"agree": 3, "disagree": 0}, "mean_difference": 0.02, "mean_absolute_difference_as_percent_of_the_mean_size": 0.5, "mean_absolute_difference_in_changes_between_members_as_percent_of_their_mean_size": 7.5}, "PBEsol against r²SCAN+rVV10": {"on_each_member's_sign": {"agree": 3, "disagree": 0}, "on_each_pair's_order": {"agree": 3, "disagree": 0}, "mean_difference": -0.56, "mean_absolute_difference_as_percent_of_the_mean_size": 13.5, "mean_absolute_difference_in_changes_between_members_as_percent_of_their_mean_size": 28.3}, "HSE06 against r²SCAN+rVV10": {"on_each_member's_sign": {"agree": 3, "disagree": 0}, "on_each_pair's_order": {"agree": 3, "disagree": 0}, "mean_difference": 1.12, "mean_absolute_difference_as_percent_of_the_mean_size": 26.9, "mean_absolute_difference_in_changes_between_members_as_percent_of_their_mean_size": 1.9}, "LDA against r²SCAN+rVV10": {"on_each_member's_sign": {"agree": 2, "disagree": 0}, "on_each_pair's_order": {"agree": 1, "disagree": 0}, "mean_difference": -0.505, "mean_absolute_difference_as_percent_of_the_mean_size": 11.8, "mean_absolute_difference_in_changes_between_members_as_percent_of_their_mean_size": 4.8}}}, {"quantity": "the barrier to uniform reversal by the tetragonal structure, in meV per formula unit", "methods_and_checks": ["DFT, from structures that the learned potential PET-MAD proposed. Each semilocal functional has its own relaxations, and any other method is a single point on those of r²SCAN+rVV10. A barrier is its top over the starting state, so it leaves out the larger climb from any lower structure on the way. Barriers have no measured values. The nearest checks against measurements follow, for r²SCAN+rVV10. The steepest slope of a uniform reversal's energy against its polarisation, on the route where it's least, against the coercive fields along c of (111) HfO2 films with Ce, Y or Zr: 7.7 times as large on 5 values (mark 50%). This missed our marks. Films switch by nuclei and moving walls."], "members": [{"member": "n = 0 (Zr32O64)", "r²SCAN+rVV10": 42.2, "r²SCAN": 40.8, "PBEsol": 41.5, "LDA": 39.0, "HSE06": 41.1, "RPA@r²SCAN": 45.6}, {"member": "n = 1 (Zr29La2GeO63)", "note": "Its own record lists a doubt. In LDA, the reversed state of the route by the tetragonal structure relaxed to a structure nearer to the tetragonal phase. The free path reaches the same state as the route by the tetragonal structure over a lower top whose rows are also in step, so that band's barrier may be only an upper bound. The rest of the free path needn't be uniform, though.", "r²SCAN": 25.6, "PBEsol": 24.2, "HSE06": 26.3}, {"member": "n = 2 (Zr26La4Ge2O62)", "note": "No value, as the reversed state relaxed to a structure nearer to the tetragonal phase."}]}, {"quantity": "the barrier to uniform reversal across the cation planes, in meV per formula unit", "methods_and_checks": ["DFT, from structures that the learned potential PET-MAD proposed. Each semilocal functional has its own relaxations, and any other method is a single point on those of r²SCAN+rVV10. A barrier is its top over the starting state, so it leaves out the larger climb from any lower structure on the way. Barriers have no measured values. The nearest checks against measurements follow, for r²SCAN+rVV10. The steepest slope of a uniform reversal's energy against its polarisation, on the route where it's least, against the coercive fields along c of (111) HfO2 films with Ce, Y or Zr: 7.7 times as large on 5 values (mark 50%). This missed our marks. Films switch by nuclei and moving walls."], "members": [{"member": "n = 0 (Zr32O64)", "r²SCAN+rVV10": 129.1, "r²SCAN": 142.4, "PBEsol": 134.8, "LDA": 130.7, "HSE06": 163.8, "RPA@r²SCAN": 144.0}, {"member": "n = 1 (Zr29La2GeO63)", "note": "Its own record lists a doubt. In LDA, the reversed state of the route across the cation planes relaxed to a structure nearer to the tetragonal phase.", "r²SCAN+rVV10": 126.7, "r²SCAN": 138.7, "PBEsol": 126.5, "HSE06": 157.7}, {"member": "n = 2 (Zr26La4Ge2O62)", "note": "The polar phase isn't kept in LDA. Its own record lists a doubt. The cell that is listed as the polar phase is strongly distorted, and lies 27% of the way to the tetragonal phase. Of two searches for the stress-free polar phase, before any neutral vacancy was added, the less distorted cell was kept, which lay 27% of the way to another phase or variant. The other, at 43%, was 5 meV per formula unit lower in r²SCAN+rVV10. On the route across the cation planes, in r²SCAN+rVV10, r²SCAN and PBEsol, an atom ends on another site than its own, as when it fills a vacancy. That hop is part of the route's energies and of the charge that it moves.", "r²SCAN": 196.8, "PBEsol": 180.3, "HSE06": 210.9}]}, {"quantity": "the barrier on the lowest free path found, in meV per formula unit", "methods_and_checks": ["DFT, from structures that the learned potential PET-MAD proposed. Each semilocal functional has its own relaxations, and any other method is a single point on those of r²SCAN+rVV10. A barrier is its top over the starting state, so it leaves out the larger climb from any lower structure on the way. On a free path the rows of atoms needn't reverse in step, so its barrier depends on the cell's size. The main method is r²SCAN+rVV10. The other methods have only the saddle that is highest in the main one. Barriers have no measured values. The nearest checks against measurements follow, for r²SCAN+rVV10. The steepest slope of a uniform reversal's energy against its polarisation, on the route where it's least, against the coercive fields along c of (111) HfO2 films with Ce, Y or Zr: 7.7 times as large on 5 values (mark 50%). This missed our marks. Films switch by nuclei and moving walls."], "members": [{"member": "n = 0 (Zr32O64)", "note": "Its rows are in step at its top.", "r²SCAN+rVV10": 42.2, "r²SCAN": 40.8, "PBEsol": 41.6, "LDA": 38.3, "HSE06": 40.9}, {"member": "n = 1 (Zr29La2GeO63)", "note": "Its rows are in step at its top.", "r²SCAN+rVV10": 20.3, "r²SCAN": 20.4, "PBEsol": 18.6, "LDA": 17.8, "HSE06": 20.6}, {"member": "n = 2 (Zr26La4Ge2O62)", "note": "The polar phase isn't kept in LDA. Not every route had a reversed state to search towards. The free path began as the route across the cation planes. Its own record lists a doubt. The cell that is listed as the polar phase is strongly distorted, and lies 27% of the way to the tetragonal phase. Of two searches for the stress-free polar phase, before any neutral vacancy was added, the less distorted cell was kept, which lay 27% of the way to another phase or variant. The other, at 43%, was 5 meV per formula unit lower in r²SCAN+rVV10. On the route across the cation planes, in r²SCAN+rVV10, r²SCAN and PBEsol, an atom ends on another site than its own, as when it fills a vacancy. That hop is part of the route's energies and of the charge that it moves.", "r²SCAN": 87.0, "PBEsol": 84.2, "HSE06": 89.1}]}, {"quantity": "the polarisation that reverses by the tetragonal structure, in μC/cm²", "methods_and_checks": ["DFT, from structures that the learned potential PET-MAD proposed. Each semilocal functional has its own relaxations, and any other method is a single point on those of r²SCAN+rVV10. The nearest checks against measurements follow, for r²SCAN+rVV10. The polarisation by the tetragonal route, against spontaneous ones inferred from Y-doped HfO2 films: 12% off on 3 values (mark 20%). This met our marks. That polarisation, against √3 times the remanent one of (111) HfO2 films with Ce, Y or Zr: 2.1 times as large on 5 values (mark 20%); the changes are 46% off; 2 of 2 go the right way. This missed our marks. A remanent value counts only the part of a film that is polar and switches."], "members": [{"member": "n = 0 (Zr32O64)", "r²SCAN+rVV10": 53.7, "r²SCAN": 51.7, "PBEsol": 54.5, "LDA": 56.4}, {"member": "n = 1 (Zr29La2GeO63)", "note": "Its own record lists a doubt. In LDA, the reversed state of the route by the tetragonal structure relaxed to a structure nearer to the tetragonal phase.", "r²SCAN+rVV10": 42.1, "r²SCAN": 40.3, "PBEsol": 43.2}, {"member": "n = 2 (Zr26La4Ge2O62)", "note": "No value, as the reversed state relaxed to a structure nearer to the tetragonal phase."}], "agreement": {"margin": 0.3, "all methods": {"on_each_member's_sign": {"agree": 2, "disagree": 0}, "on_each_pair's_order": {"agree": 1, "disagree": 0}}, "r²SCAN against r²SCAN+rVV10": {"on_each_member's_sign": {"agree": 2, "disagree": 0}, "on_each_pair's_order": {"agree": 1, "disagree": 0}, "mean_difference": -1.9, "mean_absolute_difference_as_percent_of_the_mean_size": 4.0, "mean_absolute_difference_in_changes_between_members_as_percent_of_their_mean_size": 1.7}, "PBEsol against r²SCAN+rVV10": {"on_each_member's_sign": {"agree": 2, "disagree": 0}, "on_each_pair's_order": {"agree": 1, "disagree": 0}, "mean_difference": 0.95, "mean_absolute_difference_as_percent_of_the_mean_size": 2.0, "mean_absolute_difference_in_changes_between_members_as_percent_of_their_mean_size": 2.6}}}, {"quantity": "the polarisation that reverses across the cation planes, in μC/cm²", "methods_and_checks": ["DFT, from structures that the learned potential PET-MAD proposed. Each semilocal functional has its own relaxations, and any other method is a single point on those of r²SCAN+rVV10. The nearest checks against measurements follow, for r²SCAN+rVV10. The polarisation by the tetragonal route, against spontaneous ones inferred from Y-doped HfO2 films: 12% off on 3 values (mark 20%). This met our marks. That polarisation, against √3 times the remanent one of (111) HfO2 films with Ce, Y or Zr: 2.1 times as large on 5 values (mark 20%); the changes are 46% off; 2 of 2 go the right way. This missed our marks. A remanent value counts only the part of a film that is polar and switches."], "members": [{"member": "n = 0 (Zr32O64)", "r²SCAN+rVV10": 66.5, "r²SCAN": 67.8, "PBEsol": 66.2, "LDA": 66.1}, {"member": "n = 1 (Zr29La2GeO63)", "note": "Its own record lists a doubt. In LDA, the reversed state of the route across the cation planes relaxed to a structure nearer to the tetragonal phase.", "r²SCAN+rVV10": 73.0, "r²SCAN": 73.8, "PBEsol": 72.2}, {"member": "n = 2 (Zr26La4Ge2O62)", "note": "The polar phase isn't kept in LDA. Its own record lists a doubt. The cell that is listed as the polar phase is strongly distorted, and lies 27% of the way to the tetragonal phase. Of two searches for the stress-free polar phase, before any neutral vacancy was added, the less distorted cell was kept, which lay 27% of the way to another phase or variant. The other, at 43%, was 5 meV per formula unit lower in r²SCAN+rVV10. On the route across the cation planes, in r²SCAN+rVV10, r²SCAN and PBEsol, an atom ends on another site than its own, as when it fills a vacancy. That hop is part of the route's energies and of the charge that it moves.", "r²SCAN": 73.5, "PBEsol": 73.2}]}]}